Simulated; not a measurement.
{"material": "amorphous La₃₀Si₂₈Al₂₇Mg₁₅ oxide", "family": "silicate glasses and oxynitrides", "design": {"base": "Al", "second": "Si", "second_percent": 28, "third": "Mg", "third_percent": 15, "fourth": "La", "fourth_percent": 30, "nitrogen": 0}, "nominal_atomic_percent": {"Al": 10.53, "La": 11.7, "Mg": 5.85, "O": 61.01, "Si": 10.92}, "method": "One cell of this glass, which learned potentials quenched from the melt and DFT then relaxed. One cell's values scatter about the glass's. Springs kept the hot anions from pairing. So fast a quench leaves more disorder than a real glass has, and the composition may really crystallise or unmix. VASP then calculated the cells in r²SCAN+rVV10 at one k-point, without spin. A cell counts as relaxed if no force is over 0.15 eV/Å. A learned potential proposes how the ions follow a strain or a field, and directions in which it slides are pinned. That can leave one cell's modulus a fifth too high. The moduli are Voigt's averages, an upper bound. Neighbours are counted within 1.32 times the cation's usual distance to its three nearest anions, and their means are over the cations. The mean bond length averages each kind of bond's median. The formation energy is from the elements' crystals and molecules, whose runs had their own cutoff and k-meshes, with no correction. The electrons' responses are plain r²SCAN's. The spectrum is of independent electrons on a finer mesh, with the empty bands raised by HSE06's shift. Tauc's line is fitted where α is 30,000 to 200,000 per cm, and no gap is given where it ends well below the cells' lowest transitions. The index is at 633 nm, from ε∞ in a finite field, with that spectrum's dispersion.", "check_against_measurements": {"summary": "Against measurements on dense films and bulk glasses of oxides and oxynitrides, this method's mean error, and its root-mean-square error in a change, were: density 1% low and 5% (45 cases); Young's modulus 18% low and 21% (29 cases); index 1% high and 3% (34 cases); dielectric constant κ 3% low and 37% (76 cases); Tauc gap 13% low and 23% (31 cases, and 1 with no value). Over amorphous materials of all sorts, they were 1% high and 2% for 50 bond lengths, and 1% high and 13% for 53 coordination numbers. No formation energy or thermal conductivity was compared.", "properties": {"density": {"bar": "met", "least_change_taken_as_resolved": "12%"}, "Young's modulus": {"bar": "missed, with an error in a change of 21% (23% among films), against a bar of 11% and 64% for predicting no change", "least_change_taken_as_resolved": "26%"}, "refractive index": {"bar": "missed, with an error in a change of 4.1% among films, against a bar of 3.5% and 19% for predicting no change", "least_change_taken_as_resolved": "7%"}, "dielectric constant κ": {"bar": "missed, with an error in a change of 37% (45% among films), against a bar of 15% and 90% for predicting no change", "least_change_taken_as_resolved": "57%"}, "Tauc gap": {"bar": "missed, with an error in a change of 23%, against a bar of 9% and 39% for predicting no change", "least_change_taken_as_resolved": "26%"}, "mean bond length": {"bar": "missed, with an error in a change of 2.7% among films, against a bar of 2% and 22% for predicting no change", "least_change_taken_as_resolved": "4%"}, "mean coordination number": {"bar": "missed, with an error in a change of 13% (15% among films), against a bar of 10% and 69% for predicting no change", "least_change_taken_as_resolved": "17%"}}}, "atoms_in_the_cell": {"Al": 10, "La": 12, "Mg": 6, "O": 61, "Si": 11}, "density_g_per_cm3": 3.965, "youngs_modulus_gpa": 81.471, "mean_coordination": 4.923, "mean_bond_length_angstrom": 2.074, "formation_energy_ev_per_atom": -3.307, "static_dielectric_constant": 10.267, "refractive_index": 1.733, "tauc_gap_ev": 6.136, "bulk_modulus_gpa": 74.512, "shear_modulus_gpa": 30.913, "electronic_dielectric_constant": 2.949, "hse06_gap_between_levels_at_gamma_ev": 5.217, "failures": [], "structure_from_the_learned_potential": {"cubic_cell_side_angstrom": 11.231, "positions_angstrom": {"Al": [[8.638, 1.779, 6.934], [3.157, 4.565, 3.349], [3.277, 10.728, 7.784], [1.447, 2.335, 1.673], [0.114, 10.877, 2.276], [3.157, 0.259, 10.739], [4.365, 8.494, 5.952], [5.746, 8.378, 1.892], [5.574, 0.175, 5.881], [7.262, 4.367, 0.372]], "La": [[5.319, 5.349, 8.233], [3.766, 8.263, 9.877], [2.781, 2.715, 8.002], [8.994, 10.698, 10.492], [3.394, 10.932, 3.228], [1.026, 5.894, 8.516], [6.392, 5.864, 4.338], [4.27, 3.132, 0.218], [0.583, 0.934, 5.439], [8.884, 8.988, 2.758], [9.629, 3.236, 2.929], [0.682, 8.523, 5.135]], "Mg": [[7.311, 7.804, 7.187], [5.909, 2.469, 2.915], [10.442, 4.261, 11.103], [5.908, 0.815, 9.093], [0.72, 10.712, 8.747], [10.168, 7.594, 10.711]], "O": [[9.473, 2.981, 9.804], [11.05, 10.1, 7.023], [3.365, 6.513, 8.566], [1.898, 5.131, 4.376], [6.63, 0.033, 10.736], [6.321, 7.625, 8.963], [4.132, 8.62, 2.56], [10.768, 5.892, 10.138], [4.782, 3.456, 6.667], [1.973, 7.781, 0.027], [2.364, 1.416, 0.496], [5.598, 7.249, 6.214], [8.665, 9.019, 7.761], [4.845, 0.306, 7.479], [10.831, 10.08, 3.76], [2.769, 3.44, 2.11], [5.662, 7.811, 0.228], [6.827, 7.477, 2.898], [7.908, 1.176, 8.686], [4.181, 1.372, 9.824], [2.106, 10.43, 4.843], [6.951, 5.75, 10.552], [7.921, 3.355, 7.599], [10.813, 8.144, 1.226], [7.634, 1.895, 3.494], [3.171, 7.751, 4.852], [8.685, 5.132, 4.007], [1.404, 4.279, 6.83], [11.049, 7.583, 7.349], [9.382, 1.409, 5.278], [5.025, 1.404, 4.687], [5.033, 9.935, 5.165], [3.949, 4.125, 9.474], [9.861, 10.959, 1.33], [0.982, 1.084, 2.845], [0.126, 3.194, 4.618], [1.482, 9.948, 1.584], [1.706, 7.622, 2.727], [1.928, 0.569, 7.495], [8.142, 6.385, 6.121], [5.256, 1.151, 1.638], [9.797, 7.572, 4.417], [3.974, 6.067, 2.903], [7.205, 0.867, 6.065], [4.26, 10.406, 0.375], [8.267, 8.167, 10.884], [10.681, 9.169, 9.444], [6.865, 3.18, 10.198], [10.348, 1.958, 7.532], [10.927, 0.77, 9.766], [0.056, 3.247, 1.276], [10.798, 5.544, 5.617], [6.079, 3.947, 1.588], [4.65, 3.813, 4.081], [0.757, 3.256, 9.336], [2.748, 2.316, 5.424], [8.841, 4.312, 1.003], [7.952, 10.506, 4.143], [3.529, 9.065, 7.389], [6.453, 9.983, 1.78], [2.583, 10.388, 9.481]], "Si": [[5.714, 11.054, 0.814], [4.272, 2.758, 5.297], [3.24, 7.456, 3.262], [8.043, 0.771, 4.586], [9.379, 6.156, 5.09], [10.254, 8.909, 7.841], [1.18, 8.348, 1.301], [6.913, 7.373, 10.475], [0.786, 4.463, 5.343], [10.792, 2.222, 9.071], [7.99, 2.792, 9.115]]}}, "structure_relaxed_by_dft": {"cubic_cell_side_angstrom": 11.214, "positions_angstrom": {"Al": [[8.634, 1.796, 6.917], [3.167, 4.554, 3.338], [3.276, 10.712, 7.773], [1.441, 2.326, 1.673], [0.109, 10.853, 2.276], [3.143, 0.237, 10.732], [4.349, 8.464, 5.947], [5.725, 8.359, 1.886], [5.583, 0.156, 5.869], [7.238, 4.368, 0.375]], "La": [[5.324, 5.358, 8.182], [3.737, 8.24, 9.865], [2.808, 2.711, 7.988], [8.974, 10.696, 10.469], [3.395, 10.92, 3.197], [0.987, 5.879, 8.498], [6.386, 5.838, 4.325], [4.255, 3.118, 0.21], [0.588, 0.927, 5.44], [8.85, 8.97, 2.755], [9.625, 3.234, 2.929], [0.671, 8.501, 5.128]], "Mg": [[7.286, 7.821, 7.164], [5.906, 2.463, 2.897], [10.407, 4.279, 11.109], [5.905, 0.854, 9.07], [0.723, 10.703, 8.737], [10.144, 7.596, 10.699]], "O": [[9.476, 2.997, 9.791], [11.033, 10.108, 7.003], [3.336, 6.488, 8.561], [1.915, 5.124, 4.371], [6.619, 0.04, 10.702], [6.303, 7.62, 8.942], [4.123, 8.613, 2.575], [10.728, 5.891, 10.127], [4.813, 3.433, 6.645], [1.957, 7.752, 0.025], [2.357, 1.392, 0.51], [5.571, 7.2, 6.205], [8.63, 9.045, 7.748], [4.845, 0.306, 7.466], [10.813, 10.06, 3.76], [2.759, 3.429, 2.106], [5.63, 7.784, 0.226], [6.809, 7.454, 2.889], [7.91, 1.19, 8.671], [4.164, 1.345, 9.81], [2.118, 10.411, 4.821], [6.958, 5.744, 10.526], [7.92, 3.378, 7.589], [10.779, 8.132, 1.236], [7.633, 1.902, 3.474], [3.14, 7.73, 4.861], [8.666, 5.097, 4.047], [1.427, 4.27, 6.823], [11.009, 7.589, 7.329], [9.375, 1.413, 5.262], [5.032, 1.382, 4.668], [5.052, 9.888, 5.17], [4.007, 4.095, 9.435], [9.834, 10.929, 1.327], [0.968, 1.083, 2.848], [0.125, 3.198, 4.618], [1.479, 9.93, 1.58], [1.692, 7.598, 2.725], [1.928, 0.577, 7.498], [8.134, 6.387, 6.141], [5.251, 1.141, 1.632], [9.776, 7.545, 4.397], [3.974, 6.061, 2.9], [7.197, 0.893, 6.056], [4.255, 10.371, 0.377], [8.24, 8.175, 10.876], [10.654, 9.171, 9.425], [6.865, 3.175, 10.192], [10.343, 1.976, 7.515], [10.912, 0.777, 9.756], [0.052, 3.236, 1.267], [10.802, 5.552, 5.629], [6.04, 3.94, 1.574], [4.651, 3.794, 4.063], [0.792, 3.252, 9.32], [2.751, 2.303, 5.408], [8.812, 4.313, 1.023], [7.924, 10.489, 4.149], [3.52, 9.048, 7.382], [6.461, 9.95, 1.759], [2.574, 10.36, 9.47]], "Si": [[5.713, 11.026, 0.805], [4.282, 2.733, 5.28], [3.226, 7.443, 3.269], [8.032, 0.777, 4.576], [9.367, 6.143, 5.11], [10.221, 8.924, 7.82], [1.169, 8.329, 1.3], [6.891, 7.367, 10.458], [0.799, 4.462, 5.34], [10.793, 2.232, 9.059], [7.992, 2.807, 9.104]]}}, "run_times": ["melt and quench on the learned potential PET-MAD-S 1.6 (with VASP's single points, to correct its pressure), 6 runs (97 to 100 atoms): 6,671 to 7,805 s each on 4 vCPUs (AMD EPYC).", "r²SCAN+rVV10 relaxation in VASP, 6 runs (97 to 100 atoms): 335 to 1,725 s each on 16 vCPUs (AMD EPYC, Intel Xeon).", "r²SCAN response to a field in VASP, 4 runs (100 atoms): 1,223 to 2,153 s each on 16 vCPUs (AMD EPYC, Intel Xeon).", "r²SCAN+rVV10 force constants in VASP, 4 runs (100 atoms): 841 to 1,372 s each on 16 vCPUs (AMD EPYC).", "r²SCAN+rVV10 elastic constants in VASP, 6 runs (97 to 100 atoms): 1,210 to 2,910 s each on 16 vCPUs (AMD EPYC, Intel Xeon).", "HSE06 levels in VASP, 4 runs (100 atoms): 226 to 365 s each on 16 vCPUs (AMD EPYC).", "r²SCAN optical spectrum in VASP, 4 runs (100 atoms): 567 to 1,029 s each on 16 vCPUs (AMD EPYC)."]}